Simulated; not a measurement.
{"subject": "GaN with Zn on 2.78% of the Ga sites (1.2×10²¹ cm⁻³)", "series": ["Dopants on 2.78% of the Ga sites of GaN (1.2×10²¹ cm⁻³)", "Zn on Ga in GaN"], "host": {"name": "GaN", "space_group": "P6_3mc", "conventional_vectors_ang": {"a": [1.592, 2.757, 0.0], "b": [1.592, -2.757, 0.0], "c": [0.0, 0.0, -5.184]}, "about": "Its lattice was relaxed beforehand in our DFT code, with r²SCAN.", "conduction_edge_at": "Γ", "valence_edge_at": "Γ"}, "cell": {"about": "One neutral dopant in a periodic cell with the undoped lattice, so the dopants form an ordered array, all of them substitutional, with no pairs, clusters or compensating defects. It doesn't show whether so much can be dissolved, or how much of it would be active in a real sample. In particular, one neutral dopant can't form a negative DX centre by taking another's electron.", "formula": "Ga35N36Zn", "nearest_dopants_apart_ang": 9.6, "vectors_ang": [[4.776, -8.272, 0.0], [-4.776, -8.272, 0.0], [0.0, 0.0, -10.369]]}, "structure": {"method": "r²SCAN in VASP 6.6.1 (our patched build), on a k-mesh of 3×3×3, through Γ, with our own optimiser. PBEsol first relaxed 6 starts with no symmetry in a cell of 72 atoms: the dopant on its site, with its neighbours moved out or in, with a bond broken in either of two ways, and shaken. r²SCAN then relaxed the lowest few there, each with the symmetry that it nearly had, and the best once more with no symmetry and a bond stretched. A form with less symmetry is taken only if it's lower by about 0.03 eV. In r²SCAN, a dopant whose valence differs from the replaced atom's began with a moment, and unless one is given lost it, or was lower without it. A hybrid's own relaxation, which wasn't run, might trap a carrier that this leaves free.", "site": "Ga site, beside 4 N", "point_group": "3m", "keeps_the_site's_symmetry": true, "dopant's_move_ang": 0.02, "bonds_ang": ["N 2.000", "N 2.011", "N 2.011", "N 2.011"], "the_replaced_atom's_bonds_ang": ["N 1.946", "N 1.946", "N 1.946", "N 1.954"], "atoms_near_the_dopant_ang": ["Zn 0.000 0.000 0.000", "N 0.000 0.000 2.000", "N 0.000 1.892 -0.680", "N -1.639 -0.946 -0.680", "N 1.639 -0.946 -0.680", "Ga 0.000 1.828 2.581", "Ga -1.583 -0.914 2.581", "Ga 1.583 -0.914 2.581", "Ga -1.590 -2.748 -0.016", "Ga 1.584 2.751 -0.016", "Ga 1.590 -2.748 -0.016", "Ga 3.175 -0.004 -0.016", "Ga -1.584 2.751 -0.016", "Ga -3.175 -0.004 -0.016", "Ga 0.000 1.841 -2.604", "Ga -1.594 -0.920 -2.604", "Ga 1.594 -0.920 -2.604", "N 0.000 0.000 -3.250", "N -1.592 -2.757 1.938", "N 1.591 2.757 1.938", "N 1.592 -2.757 1.938", "N 3.184 0.000 1.938", "N -1.591 2.757 1.938", "N -3.184 0.000 1.938", "N 0.000 -3.677 -0.655", "N 3.184 1.838 -0.655", "N -3.184 1.838 -0.655"]}, "lattice_strain": {"method": "r²SCAN in VASP 6.6.1 (our patched build): the doped cell's stress, less the undoped cell's and corrected for the plane waves' cutoff and the forces left on its atoms, over the host's stiffness. This is the strain that would free the cell, to first order, averaged over the dopant's orientations. It includes the free carriers' own effect. The bands below are at the undoped lattice, and the gap's further change is the undoped host's under this strain, in r²SCAN.", "known_error": "Against measured lattices, for 17 dopants in Si, Ge, diamond, GaAs, GaSb and two oxides, the median error in the strain over the dopants' density was 0.25 Å³, or 9%, with every sign right, which passed our check. In those oxides, Nb's in SrTiO₃ was 1% too large, and Sn's in In₂O₃ 37% too small. It has no layered host.", "mean_linear_strain_percent": 0.044, "by_axis_percent": {"across c": -0.002, "along c": 0.136}, "linear_strain_over_the_dopants'_density_ang3": 0.36, "gap's_further_change_eV": -0.014}, "bands": {"method": "Each method is a self-consistent run in VASP 6.6.1 (our patched build) on the structure above, with a Gaussian smearing of 0.08 eV and no spin–orbit coupling. Our own script unfolds its orbitals by projecting them on the host's Bloch states. A doped cell's band edge is where most of the weight of the host's edge state has gone, so the dopant's own states may lie in the gap beyond it. Where the dopant splits degenerate states, an edge or valley is the mean of those that fold onto one k-point of the cell. Changes are from the same cell with no dopant, and an edge's own shift is against the mean potential at the cores of the host's atoms beyond the dopant's neighbours. A share on an atom is that of the weight within all the atoms' spheres. Carriers count as free where over half of their orbital (or 35%, if that gives a whole number of them) lies on the host's few states nearest the edge, or nearly all on its nearest dozen, and the edge itself holds some. Two filled orbitals that share one such state evenly count as one. The plane waves reach 430 eV, with the PAW files Ga_d_GW, N_GW and Zn_GW. The undoped host's Fermi surface for that many carriers comes from fine k-meshes of its primitive cell, in the same method, at 0 K, and gives the rigid bands' values. The unfolded band's shift and slope at 2 pairs of k-points then give the values with the dopant, and those with the same carriers in a uniform background in its place. Those points lie away from the array's Bragg planes, on HSE06's surface for the nearest of 0.5, 1, 2 or 3 carriers in the cell. An ordered array also slows an orbital just by mixing in the host's states that it folds nearby, as a random alloy wouldn't. So the slope is divided by that which the same mixture of up to 14 of the nearest would have in the rigid bands. The Fermi level and the edges keep the array's repulsion between those states, except among nearly level ones, whose mean is taken. The optical mass is ne²/ε₀ωp², with ωp unscreened, so a measured plasma edge lies lower by about √ε∞. It has no enhancement by phonons. None of these functionals has the carriers' dynamical screening, which narrows a real doped crystal's gap, and only the hybrid has part of their exchange. The absorption edge is the lowest vertical transition that the carriers don't block, whether or not it's allowed, with no excitons or band tails. The band that holds no carriers is taken to shift as its edge does. The array folds host states near the valence edge onto each other, and the dopant's self-consistent potential mixes them. The scattering potential is the root-mean-square matrix element between those that first become nearly level, about 0.17 eV from the edge and 0.61 Å⁻¹ apart, times the cell's volume. Where a second band is nearly level at the same wavevector, the mean includes the element with it too, which may be zero by symmetry. In the Born approximation the rate of scattering between them goes as its square. It isn't a mobility, and says nothing of scattering between other states. It's left out where the dopant mixes them strongly with further levels. Levels are from the doped cell's valence edge, and their ranges are over the k-points that were run. The dopant's own are the states with over a quarter of their weight on it, within the energies that were looked at. For these levels, an edge that isn't well defined is taken as the undoped cell's, aligned by the potential at the cores, or, in a cell with no free carriers or partly filled band, as its lowest empty level, if that is higher.", "known_error": "The masses missed our check against measured plasma energies: for 10 pairs of host and dopant, HSE06's median error was 32%, and the meta-GGAs' 19 to 34%. In HSE06, Mo in In₂O₃ got no mass, and counts as a miss. P in Ge was within 1%, Sn in In₂O₃ about 10% too light, C in GaAs 45% too heavy, and Nb in SrTiO₃ 65% too light. Two labs' masses for Al in ZnO themselves differ by a factor of 1.8. The rise of the absorption edge, or of the Fermi level over the valence edge, missed our check: for 10 donors in oxides and GaN, HSE06's was always above the measured one, by a median of 0.24 eV, or 82%, and the meta-GGAs' by 0.23 to 0.29 eV. It had the right order in 39 of the 41 pairs of one lab's samples that differ by over 0.05 eV. The gap's narrowing by carriers missed our check: for Si in β-Ga₂O₃ and Zn in GaAs, HSE06 gave only about 12% of that inferred from measurements, and the meta-GGAs about 5%. Which of a dopant's carriers are bound, and its own levels, weren't checked against measurements, and one dopant in a cell can't be a mixture of charge states. Mo on 6.25% of In₂O₃'s In sites has no free electrons here in HSE06, though measured Mo-doped films have 2 to 5×10²⁰ cm⁻³. In our tests on F in ZnO and Al in Si, a cutoff of 620 eV with finer grids moved the meta-GGAs' change of gap, Fermi level and mass by at most 1%. For Al in 54 atoms of Si, a finer k-mesh moved HSE06's by 3%, 1% and under 1%. The array's shape matters. For 147 dopants in two shapes of cell, scaled to one concentration, r²SCAN's change of gap differed by a median of 0.012 eV (28% of it), and for one in ten by over 0.04 eV, or more than its own size. Between two shapes of cell, for 120 donors and acceptors in r²SCAN, the dopant's effect on the Fermi level differed by a median of 0.006 eV (2% of its depth), and for one in ten by over 0.04 eV (9%). Its effect on the mass differed by under 4% of the mass for nine in ten. ", "HSE06, a screened hybrid": {"k_mesh": "2×2×2, shifted off Γ", "spin": "It was started with a moment, and the array's moments are all parallel. An edge's level is the two spins' mean.", "outcome": "The dopant mixes so strongly with the host's valence band that its holes are neither clearly free nor clearly bound, so they are given no number, Fermi level or mass.", "moment_bohr_magnetons": {"in_the_dopant's_sphere": 0.04, "in_its_neighbours'": 0.41}, "undoped_gap_eV": 3.199, "conduction_edge": {"shift_eV": 0.056, "weight_kept_percent": 100, "on_the_dopant_percent": 0.7, "minority_spin_over_majority_eV": 0.014}, "valence_edge": {"note": "It isn't well defined, since the dopant spreads its weight over levels that lie well apart.", "split_in_the_minority_spin_between": [{"shift_eV": -0.226, "weight_percent": 29}, {"shift_eV": 0.365, "weight_percent": 68}]}, "valence_band_at_the_level_that_one_hole_for_each_dopant_would_reach": {"slope_over_the_undoped_band's": 1.03, "at_each_pair_of_k_points": [1.05, 1.02], "with_only_the_seven_nearest_put_down_to_the_array": 0.97, "with_the_array's_own_slowing": 0.78, "weight_kept_percent": 74, "on_the_dopant_percent": 4.9, "mostly_in_its_shell": "d", "on_the_replaced_atom_when_undoped_percent": 0.6}, "impurity_bands_in_the_gap": [{"spin": "minority", "mean_eV": 0.21, "range_eV": [0.17, 0.37], "filled_percent": 25, "on_the_dopant_percent": 8, "on_its_neighbours_percent": 37, "can_hold_electrons": 1}], "energies_looked_at_eV": [-1.0, 6.8]}, "r²SCAN, a meta-GGA": {"k_mesh": "4×4×4, shifted off Γ", "spin": "It was started with a moment, and lost it.", "outcome": "Each dopant gives 1 free hole to the host's valence band, or 1.2×10²¹ cm⁻³.", "undoped_gap_eV": 2.327, "gap_change_eV": -0.082, "conduction_edge": {"shift_eV": 0.065, "weight_kept_percent": 100, "on_the_dopant_percent": 0.7}, "valence_edge": {"shift_eV": 0.146, "weight_kept_percent": 82, "on_the_dopant_percent": 5.9, "split_between": [{"shift_eV": -0.307, "weight_percent": 17}, {"weight_percent": 81}]}, "free_holes": {"with_the_dopant": {"fermi_level_below_the_valence_edge_eV": 0.123, "fermi_level_below_the_conduction_edge_eV": 2.368, "optical_mass_in_electron_masses": 1.54, "unscreened_plasma_energy_eV": 1.05}, "undoped_in_a_uniform_background": {"gap_change_eV": 0.029, "fermi_level_below_the_valence_edge_eV": 0.159, "absorption_edge's_rise_eV": 0.296, "optical_mass_in_electron_masses": 1.46, "unscreened_plasma_energy_eV": 1.08}, "undoped_with_rigid_bands": {"fermi_level_below_the_valence_edge_eV": 0.16, "absorption_edge's_rise_eV": 0.268, "optical_mass_in_electron_masses": 1.45, "optical_mass_by_axis": {"across c": 1.44, "along c": 1.46}, "unscreened_plasma_energy_eV": 1.08, "states_at_the_fermi_level_per_eV_cm3": 1.2e+22}, "rigid_bands'_change_with_spin_orbit_coupling": {"fermi_level's_depth_eV": 0.002, "optical_mass_percent": 0}}, "band_at_the_fermi_surface": {"slope_over_the_undoped_band's": 0.94, "at_each_pair_of_k_points": [0.95, 0.94], "with_only_the_seven_nearest_put_down_to_the_array": 0.9, "with_the_array's_own_slowing": 0.66, "weight_kept_percent": 64, "on_the_dopant_percent": 7.8, "mostly_in_its_shell": "d", "on_the_replaced_atom_when_undoped_percent": 0.6}, "notes": ["It may also have a state with a moment, as another method does. Their energies weren't compared.", "The mass with the dopant is rough, and may change much with the cell, since the band keeps only 64% of its weight at the sampled k-points."]}, "TASK, a meta-GGA made for band gaps": {"k_mesh": "4×4×4, shifted off Γ", "spin": "It was started with a moment, and lost it.", "outcome": "Each dopant gives 1 free hole to the host's valence band, or 1.2×10²¹ cm⁻³.", "undoped_gap_eV": 2.987, "gap_change_eV": -0.09, "conduction_edge": {"shift_eV": 0.067, "weight_kept_percent": 100, "on_the_dopant_percent": 0.6}, "valence_edge": {"shift_eV": 0.157, "weight_kept_percent": 80, "on_the_dopant_percent": 6.4, "split_between": [{"shift_eV": -0.311, "weight_percent": 18}, {"shift_eV": 0.162, "weight_percent": 80}]}, "free_holes": {"with_the_dopant": {"fermi_level_below_the_valence_edge_eV": 0.125, "fermi_level_below_the_conduction_edge_eV": 3.022, "optical_mass_in_electron_masses": 1.48, "unscreened_plasma_energy_eV": 1.07}, "undoped_in_a_uniform_background": {"gap_change_eV": 0.035, "fermi_level_below_the_valence_edge_eV": 0.163, "absorption_edge's_rise_eV": 0.308, "optical_mass_in_electron_masses": 1.4, "unscreened_plasma_energy_eV": 1.1}, "undoped_with_rigid_bands": {"fermi_level_below_the_valence_edge_eV": 0.164, "absorption_edge's_rise_eV": 0.274, "optical_mass_in_electron_masses": 1.39, "optical_mass_by_axis": {"across c": 1.39, "along c": 1.4}, "unscreened_plasma_energy_eV": 1.1, "states_at_the_fermi_level_per_eV_cm3": 1.2e+22}}, "band_at_the_fermi_surface": {"slope_over_the_undoped_band's": 0.94, "at_each_pair_of_k_points": [0.95, 0.94], "with_only_the_seven_nearest_put_down_to_the_array": 0.9, "with_the_array's_own_slowing": 0.66, "weight_kept_percent": 64, "on_the_dopant_percent": 8.4, "mostly_in_its_shell": "d", "on_the_replaced_atom_when_undoped_percent": 0.6}, "notes": ["It may also have a state with a moment, as another method does. Their energies weren't compared.", "The mass with the dopant is rough, and may change much with the cell, since the band keeps only 63% of its weight at the sampled k-points."]}, "LAK, a meta-GGA made for gaps and bonding": {"k_mesh": "4×4×4, shifted off Γ", "spin": "It was started with a moment, and lost it.", "outcome": "Each dopant gives 1 free hole to the host's valence band, or 1.2×10²¹ cm⁻³.", "undoped_gap_eV": 2.704, "gap_change_eV": -0.09, "conduction_edge": {"shift_eV": 0.064, "weight_kept_percent": 100, "on_the_dopant_percent": 0.7}, "valence_edge": {"shift_eV": 0.154, "weight_kept_percent": 80, "on_the_dopant_percent": 6.5, "split_between": [{"shift_eV": -0.295, "weight_percent": 18}, {"shift_eV": 0.158, "weight_percent": 80}]}, "free_holes": {"with_the_dopant": {"fermi_level_below_the_valence_edge_eV": 0.12, "fermi_level_below_the_conduction_edge_eV": 2.735, "optical_mass_in_electron_masses": 1.55, "unscreened_plasma_energy_eV": 1.04}, "undoped_in_a_uniform_background": {"gap_change_eV": 0.027, "fermi_level_below_the_valence_edge_eV": 0.159, "absorption_edge's_rise_eV": 0.292, "optical_mass_in_electron_masses": 1.46, "unscreened_plasma_energy_eV": 1.07}, "undoped_with_rigid_bands": {"fermi_level_below_the_valence_edge_eV": 0.159, "absorption_edge's_rise_eV": 0.265, "optical_mass_in_electron_masses": 1.46, "optical_mass_by_axis": {"across c": 1.45, "along c": 1.47}, "unscreened_plasma_energy_eV": 1.08, "states_at_the_fermi_level_per_eV_cm3": 1.2e+22}}, "band_at_the_fermi_surface": {"slope_over_the_undoped_band's": 0.94, "at_each_pair_of_k_points": [0.95, 0.93], "with_only_the_seven_nearest_put_down_to_the_array": 0.89, "with_the_array's_own_slowing": 0.64, "weight_kept_percent": 63, "on_the_dopant_percent": 8.5, "mostly_in_its_shell": "d", "on_the_replaced_atom_when_undoped_percent": 0.7}, "notes": ["It may also have a state with a moment, as another method does. Their energies weren't compared.", "The mass with the dopant is rough, and may change much with the cell, since the band keeps only 62% of its weight at the sampled k-points."]}}, "run_times": ["PBEsol relaxation of a doped cell in VASP, 6 runs (72 atoms): 187 to 349 s each on 8 vCPUs (AMD EPYC, Intel Xeon).", "r²SCAN relaxation of a doped cell in VASP, 4 runs (72 atoms): 1,745 to 4,140 s each on 32 vCPUs (AMD EPYC).", "r²SCAN bands of the doped cell in VASP, 2 runs (72 atoms): 1,681 to 2,143 s each on 32 vCPUs (AMD EPYC).", "r²SCAN stress of the doped cell in VASP (72 atoms): 2,425 s on 32 vCPUs (AMD EPYC).", "r²SCAN stress of the undoped cell in VASP (72 atoms): 1,256 s on 16 vCPUs (AMD EPYC).", "r²SCAN bands of the undoped cell in VASP (72 atoms): 516 s on 32 vCPUs (AMD EPYC).", "r²SCAN bands of the undoped cell with carriers in a uniform background in VASP (72 atoms): 433 s on 32 vCPUs (AMD EPYC).", "TASK bands of the doped cell in VASP (72 atoms): 2,016 s on 32 vCPUs (AMD EPYC).", "TASK bands of the undoped cell in VASP (72 atoms): 587 s on 32 vCPUs (AMD EPYC).", "TASK bands of the undoped cell with carriers in a uniform background in VASP (72 atoms): 654 s on 32 vCPUs (AMD EPYC).", "LAK bands of the doped cell in VASP (72 atoms): 1,705 s on 32 vCPUs (AMD EPYC).", "LAK bands of the undoped cell in VASP (72 atoms): 595 s on 32 vCPUs (AMD EPYC).", "LAK bands of the undoped cell with carriers in a uniform background in VASP (72 atoms): 723 s on 32 vCPUs (AMD EPYC).", "HSE06 bands of the doped cell in VASP (72 atoms): 10,338 s on 32 vCPUs (AMD EPYC).", "HSE06 bands of the undoped cell in VASP (72 atoms): 4,705 s on 32 vCPUs (AMD EPYC).", "HSE06 bands of the undoped cell with carriers in a uniform background in VASP (72 atoms): 4,654 s on 32 vCPUs (AMD EPYC)."]}